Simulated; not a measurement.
{"formula": "BaSrO2", "space_group": "R-3m", "property": "point defect", "of": {"defect": "Sr on Ba's site"}, "method": {"name": "r²SCAN supercell at one k-point, searched from several starting structures in PBEsol, corrected for its size, and set against HSE06's band edges", "program": "VASP 6.6.1, with our DFT code for the band edges and the permittivity, and pydefect 0.10.1 for the correction", "known_error": "This sort of defect wasn't checked systematically, but donors' levels deeper than 0.1 eV were 0.4 eV from measured ones on average, and anion vacancies' 0.6 eV; formation energies were 0.5 eV off for Schottky and Frenkel pairs, nearly all in halides, and a like calculation of neutral oxygen vacancies was 0.8 eV off."}, "notes": ["Charges from +2 to −2 were calculated, in a supercell of 48 atoms whose images lie 10.0 Å apart. There, at one mean-value k-point, away from Γ, VASP relaxed 17 defect structures with PBEsol, and then, with r²SCAN, the best at each charge that the defect held. A relaxation stops, often at its first step in the second functional, once it is predicted to gain under 4 meV more in the first or 8 meV in the second, and that gain is counted. One that runs out of steps may have up to 50 meV left. The size correction (after Kumagai and Oba) uses a static permittivity of 28 to 29 by axis.", "O₂ is taken as no richer than at 1000 K and 1 bar, and all else is at 0 K.", "An electron that might trap itself beside it wasn't sought. Only the nearest neighbours are listed, so longer bonds may be left out. HSE06 often makes so wide a gap too narrow, by a few tenths of an eV or, in the widest, by over 2 eV, so levels may lie further from one edge or both than is given, and one just inside the true gap may be missed. The edges' error also passes into the formation energies of charged states, and of those with a shallow or localised carrier.", "The remaining notes are on the crystal's structure and ground state.", "The gap in r²SCAN is typically 20 to 30% too narrow, by our tests."], "caution": "Some of these results are doubtful; see the notes after them.", "values": {"host_band_gap_eV": 4.0, "stable_charges": [0], "transition_levels": [], "formation_energy_with_fermi_level_at_valence_band_top_eV": {"0": -0.17}, "formation_energy_with_fermi_level_in_mid_gap_eV": -0.17, "growth_for_these_energies": {"favours_the_defect": "most", "chemical_potentials_from_elements_at_0_K_eV": {"Sr": -0.43, "Ba": 0.0}, "in_equilibrium_with": ["the phases into which the crystal would decompose, in its place", "solid BaO from the Materials Project", "solid SrO from the Materials Project"]}}, "structure": {"cell": {"a": 3.775, "c": 18.621}, "sites": [["Ba", "3a", 0, 0, 0], ["Sr", "3b", 0, 0, 0.5], ["O", "6c", 0, 0, 0.2448]], "relaxed_in": "r²SCAN", "starting_structure": "a calculated one from the Materials Project"}, "ground_state": {"method": "r²SCAN", "program": "our DFT code", "energy_above_hull_meV_per_atom": 23, "magnetic_order": "none"}, "notes_on_the_results": {"notes": ["Its formation energy is below zero at every Fermi level, so either the crystal takes up this defect in bulk, or a competing phase that would limit it isn't listed.", "Aligned by the mean electrostatic potential, HSE06's valence-band top lies 0.74 eV below r²SCAN's, and its conduction-band bottom 0.32 eV above r²SCAN's, whose gap is 2.94 eV with the supercell's settings. Unless it is said below, a deep level stays put while those edges move, so its depth changes by that edge's shift.", "At a charge of 0, it has 6 O at 2.64 Å, where Ba had 6 O at 2.73 Å. At a charge of +1 the defect has the localised hole. It is shared by two O, which close from 5.47 to 5.21 Å and hold 52% and 29% of its orbital.", "At a charge of +2 it or the atoms near it can rearrange, but the best such structure that was found misses being stable by 0.49 eV where it comes nearest: it has 5 O at 2.41 to 2.53 Å, where Ba had 6 O at 2.73 Å (of which 1 O is now 2.99 Å away), and lies 0.5 Å off the site, and 2 O atoms have moved 1.1 Å towards the defect's site, and two O have formed a bond of 1.55 Å.", "These energies put the crystal 23 meV per atom above its competing phases of other formulas, which is within the functional's error, so it is taken as level with them, which narrows the chemical potentials' range or fixes them.", "The following capture's numbers are only for information, and aren't settled, since the energy of one of its two charges isn't. At a charge of +1 the defect can capture an electron from the conduction-band bottom, which frees 3.52 eV. The atoms then move, by 2.2 amu^½ Å in mass-weighted distance, and give 0.72 eV to phonons, so the emission peaks at 2.81 eV. Of that relaxation, 0.40 eV is the correction for the cell's size, mostly for the ions' polarisation beyond it. The motion and its forces are only those within the cell. By the forces that set off that motion, the phonons' mean energy is 35 meV, and so the Huang–Rhys factor is 20. That makes the band 0.37 eV wide at half its height in the cold, and 0.49 eV at 300 K. The two states' parabolas cross 2.7 eV up, which is the classical barrier to capture without light. Any error in HSE06's gap passes into these energies.", "A hole traps itself beside it by 0.48 eV, and in the perfect crystal by 0.42 eV, so the defect hardly binds it, and the energy and levels at a charge of +1 aren't counted.", "These numbers aren't settled, and are only for information. With the Fermi level at the valence-band top, the formation energy came out at −0.16 eV at a charge of +2 and −0.65 eV at +1. A localised carrier's energy is from an orbital of the distorted cell without it, and moves with its band edge from r²SCAN to HSE06. Counted from the valence-band top, the runs put the level (+1/0) at 0.48 eV.", "The remaining notes are on the crystal's structure and ground state.", "Learned potentials relaxed some other structures of this formula and put them higher, and DFT didn't calculate them, so one may still be lower."]}, "run_times": {"this_property": ["Our DFT code, r²SCAN single point (4 atoms, 108 k-points): 3 s on 4 vCPUs (Intel Xeon 6975P-C).", "Our DFT code, HSE06 single point (4 atoms, 64 k-points): 4 s on 16 vCPUs (AMD EPYC).", "Our DFT code, r²SCAN single point with band energies (4 atoms, 256 k-points, bands at 4 k-points): 4 s on 4 vCPUs (AMD EPYC 9R45).", "Our DFT code, r²SCAN DFPT Γ-point phonons, permittivity and Born charges with their ground state (4 atoms, 108 k-points, further k-points of its own for the field's response): 30 s on 4 vCPUs (Intel Xeon Platinum 8259CL).", "pydefect, finite-size charge corrections, 16 runs: 2 to 5 s each on 4 vCPUs (AMD EPYC), summing to 40 s.", "Its runs, timed or not, include those on the perfect crystal, and any on an element, but not those behind its hull of competing phases."]}}